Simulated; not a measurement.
{"formula": "K2NaNiF6", "space_group": "I4/mmm", "property": "electric field gradients and quadrupole couplings", "method": {"name": "r²SCAN+U (U = 2.4 eV on Ni)", "program": "our DFT code", "known_error": "In our tests on 74 crystals, none a known magnet or with a U, 83 quadrupole couplings lay typically 10% from the measured ones, but small ones can be far off, and in four salts with nearly degenerate d orbitals Fe's Mössbauer splittings were mostly 1.6 to 3 times too large."}, "notes": ["The gradients are for atoms at rest. Vzz is the tensor's principal value of largest size. A coupling is the size of eQVzz/h, for the isotope's tabulated quadrupole moment Q (Stone, IAEA, INDC(NDS)-0833, 2021). A site's number counts its element's sites in the structure's order.", "The gradient at Ni is less sure than the known error says. In our repeats of gradients over 0.3 × 10²¹ V/m² that passed our other checks, our DFT code's and VASP's sizes differed by over a quarter at 17 of 48 sites of Ni and 12 of 44 of Ir, against 4% of all others.", "The gradients are those of the magnetic state, whose order, uneven filling of the orbitals or slight distortion can give a site a gradient or an asymmetry that the structure's symmetry forbids. Where it makes a site's atoms differ, the largest is given. An NQR line leaves out the hyperfine field of that order, which would split it.", "The remaining notes are on the crystal's structure and ground state.", "In our tests on five chlorides and bromides, the gap in r²SCAN with a U was up to 1.5 eV too narrow. We have tested no fluoride, whose gap may be several eV too narrow.", "r²SCAN+U can choose the wrong magnetic order, or give one to a crystal that really has none.", "With a U, an order of the d orbitals can distort a crystal far more than it really does."], "caution": "The crystal's structure or ground state is in some doubt; see the notes after the results.", "structure": {"cell": {"a": 5.693, "c": 8.384}, "sites": [["K", "4d", 0, 0.5, 0.25], ["Na", "2a", 0, 0, 0], ["Ni", "2b", 0, 0, 0.5], ["F", "4e", 0, 0, 0.2624], ["F", "8h", 0.2747, 0.2747, 0]], "relaxed_in": "r²SCAN+U (U = 2.4 eV on Ni)", "starting_structure": "a calculated one from the Materials Project"}, "values": {"sites": {"K": {"Vzz_1e21_V_per_m2": 0.65, "asymmetry": 0.0, "isotope": "39K", "quadrupole_coupling_size_MHz": 0.941, "highest_NQR_line_MHz": 0.471}, "Na": {"Vzz_1e21_V_per_m2": -0.73, "asymmetry": 0.0, "Vzz_axis": "along c (towards a neighbouring F)", "isotope": "23Na", "quadrupole_coupling_size_MHz": 1.85, "highest_NQR_line_MHz": 0.923}, "Ni": {"Vzz_1e21_V_per_m2": -14.7, "asymmetry": 0.0, "isotope": "61Ni", "quadrupole_coupling_size_MHz": 57.7, "highest_NQR_line_MHz": 28.8}, "F1": {"Vzz_1e21_V_per_m2": 7.19, "asymmetry": 0.0}, "F2": {"Vzz_1e21_V_per_m2": 15.5, "asymmetry": 0.0}}}, "ground_state": {"method": "r²SCAN+U", "program": "our DFT code", "energy_above_hull_meV_per_atom": 0, "magnetic_order": "ferromagnetic", "kind_of_order_is_decided_in_this_method": false}, "notes_on_the_results": {"notes": ["The remaining notes are on the crystal's structure and ground state.", "The starting structure has space group Fm-3m with 10 atoms in the primitive cell.", "The magnetic order is undecided, since the lowest states are too close to rank with confidence.", "The electrons with a U may settle in several states, and this is the lowest that a search found in this cell.", "The search for the ground state also went on from the structure and moments of another calculation of this crystal, which had ended lower than its usual starts, and whose times aren't counted here. That calculation began from its own structure, in space group I4/mmm, which may have been a measured one."]}, "run_times": {"this_property": ["Our DFT code, r²SCAN+U single point with electric field gradients (10 atoms, 7×7×7 k-mesh, spin-polarised): 10 s on 16 vCPUs (Intel Xeon)."]}}